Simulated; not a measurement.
{"formula": "HfGe2F8", "space_group": "C2/m", "property": "dielectric response", "method": {"name": "r²SCAN perturbation theory for the field, and r²SCAN+rVV10 finite displacements for the vibrations, at 0 K", "program": "dft", "known_error": "In our tests against measurements, in r²SCAN, electronic permittivities under 5, in transition metals' compounds, were typically 10% off (4 crystals), and static ones over 40 were from 6 to 130% too high, the largest worst (8, mostly measured at room temperature)."}, "notes": ["The indices and the reflectance, at normal incidence, hold well below the gap and above the vibrations, and the polarisability is by Clausius and Mossotti's relation. A single permittivity is a mean over directions, and the single index and the reflectance follow from the mean electronic permittivity. The principal indices are listed lowest first, and the birefringence is their spread.", "Tensors have x along a and y in the plane of a and b, and a Born tensor is that of the atom at its site's listed position, with a row for each direction of the field. An element's sites are numbered in the structure's order.", "The listed frequencies are harmonic, at Γ and transverse, with each degenerate set given once. Stability away from Γ wasn't calculated.", "The values leave out spin–orbit coupling.", "The remaining notes are on the crystal's structure and ground state.", "The gap of a halide in r²SCAN+rVV10 is typically 25 to 35% too narrow, by our tests."], "values": {"static_permittivity": 59.3, "electronic_permittivity": 2.67, "ionic_permittivity": 56.6, "refractive_index": 1.64, "principal_refractive_indices": [1.584, 1.651, 1.669], "birefringence": 0.086, "reflectance_below_the_gap": 0.058, "electronic_polarisability_Å3_per_formula_unit": 14.1, "static_permittivity_tensor": [[50.8, 0, 9.63], [0, 120, 0], [9.63, 0, 6.89]], "electronic_permittivity_tensor": [[2.72, 0, 0.03], [0, 2.79, 0], [0.03, 0, 2.51]], "born_charges_e": [{"site": "Hf", "mean": 5.08, "tensor": [[5.26, 0, -0.47], [0, 5.58, 0], [0.24, 0, 4.41]]}, {"site": "Ge", "mean": 2.9, "tensor": [[2.89, 0, 0.37], [0, 3.23, 0], [0.14, 0, 2.58]]}, {"site": "F1", "mean": -1.43, "tensor": [[-2.8, 0, 0.86], [0, -0.53, 0], [0.54, 0, -0.96]]}, {"site": "F2", "mean": -1.16, "tensor": [[-1.11, 0, -0.4], [0, -0.49, 0], [-0.14, 0, -1.88]]}, {"site": "F3", "mean": -1.42, "tensor": [[-0.8, -0.35, -0.3], [-0.44, -2.5, -0.77], [-0.33, -0.5, -0.97]]}], "infrared_active_frequencies_cm-1": [54, 65, 100, 101, 117, 149, 174, 184, 219, 254, 284, 404, 411, 443, 522], "permittivity_that_each_adds": [38.5, 15.1, 0.01, 0.0, 0.1, 1.19, 0.11, 0.32, 0.04, 0.0, 0.04, 0.37, 0.49, 0.08, 0.31], "other_optical_frequencies_cm-1": [54, 91, 100, 118, 138, 177, 188, 241, 248, 278, 319, 435, 444, 491, 600], "highest_polar_longitudinal_frequency_cm-1": 620}, "structure": {"cell": {"a": 9.212, "b": 7.24, "c": 5.093, "beta": 104.22}, "sites": [["Hf", "2a", 0, 0, 0], ["Ge", "4i", 0.3565, 0, 0.7154], ["F", "4i", 0.1309, 0, 0.7346], ["F", "4i", 0.3843, 0, 0.0846], ["F", "8j", 0.1279, 0.1963, 0.218]], "relaxed_in": "r²SCAN+rVV10", "starting_structure": "a calculated one from the Alexandria database"}, "ground_state": {"method": "r²SCAN+rVV10", "program": "dft", "energy_above_hull_meV_per_atom": 76, "magnetic_order": "none"}, "notes_on_the_results": {"notes": ["Light that passes straight through the layers has indices of 1.650 and 1.669, which differ by 0.019.", "For a field straight across the layers the static permittivity is 6.89. Of the 56.6 that the ions add to the mean permittivity, 38.5 comes from the vibration at 54 cm⁻¹ (kinetic energy 56% F and 44% Ge) and 15.1 from that at 65 cm⁻¹ (63% F, 26% Ge and 11% Hf). The polar vibrations' mean frequency, weighted by what each adds and taken over inverse squares, is 58 cm⁻¹.", "The lowest optical vibration's kinetic energy is 91% F, and the highest one's 99% F.", "The structure's symmetry forbids piezoelectricity."]}, "run_times": {"this_property": ["r²SCAN+rVV10 finite-difference Γ-point phonons with their ground state (11 atoms, 60 k-points): 74 s on 16 vCPUs (Intel Xeon).", "r²SCAN DFPT permittivity and Born charges with their ground state (11 atoms, 60 k-points, further k-points of its own for the field's response): 60 s on 4 vCPUs (Intel Xeon Platinum 8488C).", "Together these used 24 vCPU-minutes."]}}